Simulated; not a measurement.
{"formula": "Bi2InNbO7", "space_group": "Imma", "property": "spin–orbit splittings at the band edges", "method": {"name": "r²SCAN with spin–orbit coupling", "program": "dft", "known_error": "In our tests on 11 semiconductors with no atom heavier than tellurium, r²SCAN's split-off energies were typically 5% under the measured ones (in Carrier and Wei, arXiv:cond-mat/0403409), while its gaps are usually too narrow, and its spin splittings have had only one test against measurement (Sakano et al., arXiv:1205.3005)."}, "notes": ["The bands, and so the gap, were made self-consistent with spin–orbit coupling, with no atom moved.", "The crystal has an inversion, which with time reversal keeps every level twofold, so no band's spins are split.", "Coordinates of k are in the reciprocal axes of the conventional cell.", "The remaining notes are on the crystal's structure and ground state.", "The gap of an oxide of Zn, Cd, In or tetravalent Sn in r²SCAN is often half the real one.", "With spin–orbit coupling a gap in r²SCAN is usually too narrow, so it needn't be nearer the real one than the gap without."], "structure": {"cell": {"a": 7.479, "b": 7.578, "c": 10.682}, "sites": [["Bi", "4a", 0, 0, 0], ["Bi", "4c", 0.25, 0.25, 0.25], ["In", "4d", 0.25, 0.25, 0.75], ["Nb", "4b", 0, 0, 0.5], ["O", "4e", 0, 0.25, 0.1295], ["O", "4e", 0, 0.25, 0.4518], ["O", "4e", 0, 0.25, 0.8492], ["O", "16j", 0.1955, 0.0259, 0.6256]], "relaxed_in": "r²SCAN", "starting_structure": "a calculated one from the Materials Project"}, "values": {"r²SCAN_gap_without_the_coupling_eV": 2.38, "r²SCAN_gap_with_the_coupling_eV": 2.03, "valence_top_at": "zone-boundary point k = (0, 0, 1)", "conduction_bottom_at": "zone-boundary point k = (0, 0, 1)", "valence_spin_splitting_meV": 0, "valence_spin_splitting_coefficient_α_eV_Å": 0, "conduction_spin_splitting_meV": 0, "conduction_spin_splitting_coefficient_α_eV_Å": 0}, "measured": ["Measured on Bi2InNbO7 (Fd-3m): band gap 2.7 eV.", "Measured on Bi2InNbO7 (Fd-3m): optical gap 2.7 eV (powder, diffuse reflectance)."], "ground_state": {"method": "r²SCAN", "program": "dft", "energy_above_hull_meV_per_atom": 58, "magnetic_order": "none"}, "notes_on_the_results": {"notes": ["Without the coupling, neither edge is a threefold level that lies clear of the other bands, so no split-off energy is given."]}, "run_times": {"this_property": ["r²SCAN+SOC single point with band energies (22 atoms, 3×3×3 k-mesh, with a search for the band edges over many further k-points): 12 s on 16 vCPUs (AMD EPYC)."]}}